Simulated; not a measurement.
{"formula": "LaMgSn6", "space_group": "P4/mmm", "property": "relaxed structure and formation energy", "method": {"name": "r²SCAN", "program": "dft", "known_error": "On alloys and other crystals with few anions or none in our tests, it missed measured formation enthalpies by 0.05 eV per atom and volumes by 1.5% on average. Its competing phases and elements may have used any of our builds. Put on one zero, their energies agreed within 0.13 meV per atom in nine of ten, but about one magnetic run in fifty ended in another state."}, "notes": ["A learned potential took the relaxation's first steps, and DFT finished it. No distortion of lower symmetry was looked for, except any that an order of spins or orbitals brings, so the crystal may be unstable against one.", "The values with spin–orbit coupling rest on a further run, with no atom moved. All the others leave it out.", "The hull is built from a list of measured and predicted phases of these elements, in the same method. Most of those were relaxed by a learned potential and then loosely by DFT, which in a few left the potential's cell as it was.", "The states at the Fermi level are averaged over about 0.1 eV.", "A label such as Sn1 counts that element's sites, in the structure's order.", "The formation energy is relative to double hcp La, hcp Mg and grey Sn.", "r²SCAN puts grey tin, the reference for Sn, about 0.1 eV per atom too far below white tin, the metal (against the real difference in Mehl et al., arXiv:2010.07168). So a metal's formation energy can be about 0.1 eV too high for each Sn atom, as our fit to measured intermetallics also finds, with a wide scatter. That changes its energy above the hull only where elemental Sn is a competing phase."], "values": {"formation_energy_eV_per_atom": -0.218, "energy_above_hull_meV_per_atom": 112, "cohesive_energy_eV_per_atom": 3.37, "band_gap_eV": 0.0, "states_at_fermi_level_per_eV_per_atom": 0.49, "unenhanced_sommerfeld_coefficient_mJ_per_K2_per_mol_of_atoms": 1.15, "density_g_per_cm3": 6.84, "volume_Å3_per_atom": 26.56, "magnetic_order": "none", "formation_energy_with_spin_orbit_eV_per_atom": -0.217, "band_gap_with_spin_orbit_eV": 0.0, "states_at_fermi_level_with_spin_orbit_per_eV_per_atom": 0.5, "dimensions_of_bonding": 3, "is_polar": false, "nearest_neighbours_Å": {"Mg–Sn": 3.26, "Sn–Sn": 3.26, "La–Sn": 3.34}, "neighbours": {"La": "12 Sn (4 at 3.34 and 8 at 3.45 Å) [cuboctahedron]", "Mg": "12 Sn (8 at 3.26 and 4 at 3.34 Å) [cuboctahedron]", "Sn1": "4 La at 3.34 Å and 8 Sn at 3.45 Å [cuboctahedron]", "Sn2": "8 Sn at 3.26 Å and 4 Mg at 3.34 Å", "Sn3": "2 Mg at 3.26 Å, 8 Sn (2 at 3.26, 4 at 3.34 and 2 at 3.45 Å) and 2 La at 3.45 Å [cuboctahedron]"}, "lowest_mixture_of_other_formulas": [{"formula": "La2Sn5", "space_group": "Cmmm", "share_of_atoms": 0.438, "formation_energy_eV_per_atom": -0.641, "structure_is_from": "the Materials Project"}, {"formula": "Sn", "share_of_atoms": 0.375}, {"formula": "Mg2Sn", "space_group": "Fm-3m", "share_of_atoms": 0.188, "formation_energy_eV_per_atom": -0.26, "structure_is_from": "the Materials Project"}], "energy_above_that_mixture_meV_per_atom": 112}, "structure": {"cell": {"a": 4.722, "c": 9.531}, "sites": [["La", "1a", 0, 0, 0], ["Mg", "1b", 0, 0, 0.5], ["Sn", "1c", 0.5, 0.5, 0], ["Sn", "1d", 0.5, 0.5, 0.5], ["Sn", "4i", 0, 0.5, 0.264]], "relaxed_in": "r²SCAN", "before_relaxation": {"source": "a calculated one from the Alexandria database", "space_group": "P4/mmm", "cell": {"a": 4.715, "c": 9.693}, "sites": [["La", "1a", 0, 0, 0], ["Mg", "1b", 0, 0, 0.5], ["Sn", "1c", 0.5, 0.5, 0], ["Sn", "1d", 0.5, 0.5, 0.5], ["Sn", "4i", 0, 0.5, 0.2613]]}}, "notes_on_the_results": {"notes": ["Another structure of this formula, one from Alexandria in space group P4/mmm too but with its atoms arranged differently, lies 39 meV per atom below the crystal. That structure has a formation energy of −0.257 eV per atom and 26.5 Å³ per atom, and is listed with 8 atoms in its primitive cell. On its own mesh of k-points, that structure's gap is zero in r²SCAN.", "No moments survive from a start with parallel spins."]}, "run_times": {"relaxation_and_ground_state": ["The learned potential PET-MAD, first guess at the structure, which DFT may not use (8 atoms): 11 s on 4 vCPUs (Intel Xeon).", "r²SCAN single point, 3 runs (8 atoms): from 12 s (144 k-points, light settings) to 17 s (144 k-points, spin-polarised, light settings) on 4 vCPUs (Intel Xeon), summing to 46 s.", "r²SCAN relaxation, 2 runs (8 atoms, 192 k-points): 21 s (3 steps) and 36 s (5 steps) on 4 vCPUs (Intel Xeon).", "r²SCAN relaxation (8 atoms, 432 k-points, 6 steps): 21 s on 16 vCPUs (Intel Xeon).", "r²SCAN single point with band energies (8 atoms, 196 k-points, bands at 121 k-points): 6 s on 16 vCPUs (AMD EPYC).", "r²SCAN single point with density of states (8 atoms, 108 k-points, 864-point k-mesh for the density of states): 22 s on 4 vCPUs (Intel Xeon).", "r²SCAN+SOC single point with density of states (8 atoms, 108 k-points, 864-point k-mesh for the density of states): 10 s on 16 vCPUs (AMD EPYC).", "Together these used 19 vCPU-minutes."]}}